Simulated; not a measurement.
{"formula": "HfZrIr2As2", "space_group": "Pm", "property": "electric field gradients and quadrupole couplings", "method": {"name": "r²SCAN", "program": "dft", "known_error": "These runs use's own PAW data, which differ from the ground state's."}, "notes": ["The gradients are for atoms at rest. Vzz is the tensor's principal value of largest size. A coupling is the size of eQVzz/h, for the isotope's tabulated quadrupole moment Q (Stone, IAEA, INDC(NDS)-0833, 2021). A site's number counts its element's sites in the structure's order.", "Spin–orbit coupling is left out, which can move the gradients at and beside Hf and Ir. In our tests it moved some heavy elements' by next to nothing, and Bi's in Bi₂Se₃ by over half.", "The remaining notes are on the crystal's structure and ground state.", "The ground state's band edges weren't searched for again with spin–orbit coupling, so its gap with that may be too wide. The ground state's two gaps alone don't show whether spin–orbit coupling has inverted the bands.", "With spin–orbit coupling a gap in r²SCAN is usually too narrow, unless the bands are inverted, so it needn't be nearer the real one than the gap without."], "caution": "Some of these results are doubtful; see the notes after them.", "values": {"sites": {"Hf1": {"Vzz_1e21_V_per_m2": 0.33, "asymmetry": 0.59, "isotope": "177Hf", "quadrupole_coupling_size_MHz": 27.0, "highest_NQR_line_MHz": 5.57}, "Hf2": {"Vzz_1e21_V_per_m2": 0.42, "asymmetry": 0.25, "isotope": "177Hf", "quadrupole_coupling_size_MHz": 34.3, "highest_NQR_line_MHz": 7.29}, "Hf3": {"Vzz_1e21_V_per_m2": 0.44, "asymmetry": 0.2, "isotope": "177Hf", "quadrupole_coupling_size_MHz": 35.6, "highest_NQR_line_MHz": 7.6}, "Hf4": {"Vzz_1e21_V_per_m2": 0.24, "asymmetry": 0.49, "isotope": "177Hf", "quadrupole_coupling_size_MHz": 19.5, "highest_NQR_line_MHz": 4.07}, "Zr1": {"Vzz_1e21_V_per_m2": -0.22, "asymmetry": 0.02, "isotope": "91Zr", "quadrupole_coupling_size_MHz": 0.929, "highest_NQR_line_MHz": 0.279}, "Zr2": {"Vzz_1e21_V_per_m2": -0.195, "asymmetry": 0.74, "isotope": "91Zr", "quadrupole_coupling_size_MHz": 0.828, "highest_NQR_line_MHz": 0.229}, "Zr3": {"Vzz_1e21_V_per_m2": -0.162, "asymmetry": 0.58, "isotope": "91Zr", "quadrupole_coupling_size_MHz": 0.689, "highest_NQR_line_MHz": 0.195}, "Zr4": {"Vzz_1e21_V_per_m2": 0.196, "asymmetry": 0.48, "isotope": "91Zr", "quadrupole_coupling_size_MHz": 0.836, "highest_NQR_line_MHz": 0.241}, "Ir1": {"Vzz_1e21_V_per_m2": -0.58, "asymmetry": 0.41, "Vzz_axis": "along its bonds to As and Hf", "isotope": "191Ir", "quadrupole_coupling_size_MHz": 11.4, "highest_NQR_line_MHz": 5.88}, "Ir2": {"Vzz_1e21_V_per_m2": -0.186, "asymmetry": 0.77, "Vzz_axis": "along its bonds to As and Hf", "isotope": "191Ir", "quadrupole_coupling_size_MHz": 3.67, "highest_NQR_line_MHz": 2.01}, "Ir3": {"Vzz_1e21_V_per_m2": -0.7, "asymmetry": 0.21, "Vzz_axis": "along its bonds to As and Hf", "isotope": "191Ir", "quadrupole_coupling_size_MHz": 13.9, "highest_NQR_line_MHz": 7.01}, "Ir4": {"Vzz_1e21_V_per_m2": 0.64, "asymmetry": 0.58, "Vzz_axis": "along b", "isotope": "191Ir", "quadrupole_coupling_size_MHz": 12.7, "highest_NQR_line_MHz": 6.71}, "Ir5": {"Vzz_1e21_V_per_m2": 0.61, "asymmetry": 0.78, "Vzz_axis": "at 12° to its shortest bond (to As)", "isotope": "191Ir", "quadrupole_coupling_size_MHz": 12.0, "highest_NQR_line_MHz": 6.58}, "Ir6": {"Vzz_1e21_V_per_m2": -0.81, "asymmetry": 0.95, "Vzz_axis": "along b", "isotope": "191Ir", "quadrupole_coupling_size_MHz": 16.0, "highest_NQR_line_MHz": 9.14}, "Ir7": {"Vzz_1e21_V_per_m2": -0.61, "asymmetry": 0.17, "Vzz_axis": "along its bonds to As and Hf", "isotope": "191Ir", "quadrupole_coupling_size_MHz": 11.9, "highest_NQR_line_MHz": 6.01}, "Ir8": {"Vzz_1e21_V_per_m2": 1.06, "asymmetry": 0.78, "Vzz_axis": "at 30° to its shortest bond (to As)", "isotope": "191Ir", "quadrupole_coupling_size_MHz": 21.0, "highest_NQR_line_MHz": 11.5}, "As1": {"Vzz_1e21_V_per_m2": 1.15, "asymmetry": 0.16, "isotope": "75As", "quadrupole_coupling_size_MHz": 8.68, "highest_NQR_line_MHz": 4.36}, "As2": {"Vzz_1e21_V_per_m2": 2.12, "asymmetry": 0.01, "isotope": "75As", "quadrupole_coupling_size_MHz": 15.9, "highest_NQR_line_MHz": 7.96}, "As3": {"Vzz_1e21_V_per_m2": -0.79, "asymmetry": 0.08, "isotope": "75As", "quadrupole_coupling_size_MHz": 5.94, "highest_NQR_line_MHz": 2.97}, "As4": {"Vzz_1e21_V_per_m2": 1.09, "asymmetry": 0.75, "isotope": "75As", "quadrupole_coupling_size_MHz": 8.23, "highest_NQR_line_MHz": 4.48}, "As5": {"Vzz_1e21_V_per_m2": -1.16, "asymmetry": 0.2, "isotope": "75As", "quadrupole_coupling_size_MHz": 8.74, "highest_NQR_line_MHz": 4.4}, "As6": {"Vzz_1e21_V_per_m2": -1.06, "asymmetry": 0.76, "isotope": "75As", "quadrupole_coupling_size_MHz": 7.97, "highest_NQR_line_MHz": 4.35}, "As7": {"Vzz_1e21_V_per_m2": -0.8, "asymmetry": 0.09, "isotope": "75As", "quadrupole_coupling_size_MHz": 6.0, "highest_NQR_line_MHz": 3.0}, "As8": {"Vzz_1e21_V_per_m2": -2.1, "asymmetry": 0.0, "isotope": "75As", "quadrupole_coupling_size_MHz": 15.8, "highest_NQR_line_MHz": 7.91}}}, "structure": {"cell": {"a": 8.641, "b": 4.32, "c": 12.962, "beta": 109.48}, "sites": [["Hf", "1a", 0, 0, 0], ["Hf", "1a", 0.2497, 0, 0.4994], ["Hf", "1a", 0.4996, 0, 0.0001], ["Hf", "1b", 0.3743, 0.5, 0.2494], ["Zr", "1a", 0.7493, 0, 0.4994], ["Zr", "1b", 0.125, 0.5, 0.75], ["Zr", "1b", 0.6246, 0.5, 0.75], ["Zr", "1b", 0.8746, 0.5, 0.2494], ["Ir", "1a", 0.0632, 0, 0.6242], ["Ir", "1a", 0.3121, 0, 0.1248], ["Ir", "1a", 0.5607, 0, 0.6243], ["Ir", "1a", 0.8117, 0, 0.1237], ["Ir", "1b", 0.1885, 0.5, 0.3749], ["Ir", "1b", 0.4377, 0.5, 0.876], ["Ir", "1b", 0.6854, 0.5, 0.3738], ["Ir", "1b", 0.9379, 0.5, 0.876], ["As", "1a", 0.1254, 0, 0.2496], ["As", "1a", 0.3747, 0, 0.7499], ["As", "1a", 0.6236, 0, 0.2492], ["As", "1a", 0.875, 0, 0.7503], ["As", "1b", 0.0004, 0.5, 0.4996], ["As", "1b", 0.2499, 0.5, 0.0003], ["As", "1b", 0.4987, 0.5, 0.4992], ["As", "1b", 0.7498, 0.5, 0.9998]], "relaxed_in": "r²SCAN", "starting_structure": "a calculated one from the Open Quantum Materials Database"}, "ground_state": {"method": "r²SCAN", "program": "dft", "energy_above_hull_meV_per_atom": 0, "magnetic_order": "none"}, "notes_on_the_results": {"notes": ["By Löwdin's projections in the DFT code, Ir3's d orbitals hold 8.09 electrons, and dxy + dx²−y² − (dxz + dyz)/2 − dz² is −0.01, with z along the axis of Vzz; Ir6's d orbitals hold 8.10 electrons, and dxy + dx²−y² − (dxz + dyz)/2 − dz² is 0.00, with z along the axis of Vzz; Ir8's d orbitals hold 8.10 electrons, and dxy + dx²−y² − (dxz + dyz)/2 − dz² is 0.00, with z along the axis of Vzz. These counts move charge from anions to cations, so they compare only between sites with like neighbours, and to about 0.03 electron. A positive imbalance makes Vzz more positive, but uneven p orbitals, which aren't counted, often outweigh it.", "The gradient at Ir1, Ir2, Ir3, Ir4, Ir5, Ir6, Ir7 and Ir8 is less sure than the known error says.", "Where the asymmetry is near 1, Vzz's sign and axis say little.", "The remaining notes are on the crystal's structure and ground state.", "In r²SCAN, a gap as narrow as this crystal's is often half the real one, or less."]}, "run_times": {"this_property": ["r²SCAN single point with electric field gradients (24 atoms, 100 k-points): 1.9 min on 4 vCPUs (Intel Xeon).", "r²SCAN single point (24 atoms, 100 k-points): 65 s on 16 vCPUs (AMD EPYC).", "Together these used 25 vCPU-minutes."]}}